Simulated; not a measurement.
{"formula": "SrCN2", "space_group": "R-3m", "property": "point defect", "of": {"defect": "La on Sr's site"}, "method": {"name": "r²SCAN supercell at one k-point, searched from several starting structures in PBEsol, corrected for its size, and set against HSE06's band edges", "program": "VASP 6.6.1, with our DFT code for the band edges and the permittivity, and pydefect 0.10.1 for the correction", "known_error": "Twenty donors' levels were 0.15 eV from measured ones on average, but the seven deeper than 0.1 eV were 0.4 off and the worst 1.4; formation energies were 0.5 eV off for Schottky and Frenkel pairs, nearly all in halides, and a like calculation of neutral oxygen vacancies was 0.8 eV off."}, "notes": ["Charges from +1 to −1 were calculated, in a supercell of 48 atoms whose images lie 9.7 Å apart. There, at one mean-value k-point, away from Γ, VASP relaxed nine defect structures with PBEsol, and then, with r²SCAN, the best at each charge that the defect held. A relaxation stops, often at its first step in the second functional, once it is predicted to gain under 4 meV more in the first or 8 meV in the second, and that gain is counted. One that runs out of steps may have up to 50 meV left. The size correction (after Kumagai and Oba) uses a static permittivity of 6.2 to 9.5 by axis.", "Where La has a partly filled d or f shell, its levels are less sure, since r²SCAN misplaces such a shell.", "The remaining notes are on the crystal's structure and ground state.", "The gap in r²SCAN is typically 20 to 30% too narrow, by our tests."], "caution": "Some of these results are doubtful; see the notes after them.", "values": {"host_band_gap_eV": 4.38, "stable_charges": [1, 0], "further_charges_may_be_stable": true, "transition_levels": [{"charges": "+1/0", "above_valence_band_eV": null, "below_conduction_band_eV": null}], "formation_energy_with_fermi_level_at_valence_band_top_eV": {"+1": -2.67, "0": null, "-1": 5.21}, "formation_energy_with_fermi_level_in_mid_gap_eV": -0.48, "growth_for_these_energies": {"favours_the_defect": "most", "chemical_potentials_from_elements_at_0_K_eV": {"La": -2.03, "Sr": -1.87}, "in_equilibrium_with": ["elemental C", "N₂ gas at 1000 K and 1 bar", "solid LaN from our own calculations"]}, "unpaired_electrons": {"+1": 0, "0": 1}}, "structure": {"cell": {"a": 3.973, "c": 15.095}, "sites": [["Sr", "3a", 0, 0, 0], ["C", "3b", 0, 0, 0.5], ["N", "6c", 0, 0, 0.4185]], "relaxed_in": "r²SCAN", "starting_structure": "a measured one from the Crystallography Open Database"}, "ground_state": {"method": "r²SCAN", "program": "our DFT code", "energy_above_hull_meV_per_atom": 0, "magnetic_order": "none"}, "notes_on_the_results": {"notes": ["Aligned by the mean electrostatic potential, HSE06's valence-band top lies 0.50 eV below r²SCAN's, and its conduction-band bottom 0.33 eV above r²SCAN's, whose gap is 3.55 eV with the supercell's settings. Unless it is said below, a deep level stays put while those edges move, so its depth changes by that edge's shift.", "It isn't known whether the defect can turn negative.", "At a charge of +1, it has 6 N at 2.54 Å, where Sr had 6 N at 2.63 Å. At a charge of 0 the defect has the localised electron. 26% of its orbital is on one N, with 23% on one C, 20% on another N and 19% on one La nearby. The first N's bond to C, of 1.23 Å, lengthens by 0.05 Å, and its 3 bonds to Sr, of 2.63 to 2.66 Å, shorten by between 0.02 and 0.07 Å. At one C, the angle between its two bonds closes from 180° to 145°. Of the atoms that hold it, one C and one La close from 3.37 to 2.81 Å.", "The following capture's numbers are only for information, and aren't settled, since the energy of one of its two charges isn't. At a charge of 0 the defect can capture a hole from the valence-band top, which frees 3.28 eV. The atoms then move, by 4.7 amu^½ Å in mass-weighted distance, and give 2.08 eV to phonons, so the emission peaks at 1.21 eV. Of that relaxation, 0.37 eV is the correction for the cell's size, mostly for the ions' polarisation beyond it. The motion and its forces are only those within the cell. By the forces that set off that motion, the phonons' mean energy is 88 meV, and so the Huang–Rhys factor is 24. That makes the band 1.01 eV wide at half its height in the cold, and 1.04 eV at 300 K. The two states' parabolas cross 0.18 eV up, which is the classical barrier to capture without light. Any error in HSE06's gap passes into these energies.", "At a charge of 0 the electron is loosely trapped. In our tests such ones came out up to 1.1 eV deeper than in HSE06, so that charge's energy and levels aren't settled.", "These numbers aren't settled, and are only for information. With the Fermi level at the valence-band top, the formation energy came out at 0.62 eV at a charge of 0. A localised carrier's energy is from an orbital of the distorted cell without it, and moves with its band edge from r²SCAN to HSE06. Counted from the valence-band top, the runs put the level (+1/0) at 3.28 eV.", "N₂ is taken as no richer than at 1000 K and 1 bar, and all else is at 0 K. With the Fermi level less than 2.67 eV above the valence-band top its energy is below zero, so it would form until it had pushed the Fermi level back.", "Only the nearest neighbours are listed, so longer bonds may be left out. HSE06 often makes so wide a gap too narrow, by a few tenths of an eV or, in the widest, by over 2 eV, so levels may lie further from one edge or both than is given, and one just inside the true gap may be missed. The edges' error also passes into the formation energies of charged states, and of those with a shallow or localised carrier.", "Another form of this crystal is 1 meV per atom lower, so this one may be unstable to a distortion that this supercell can't hold."]}, "run_times": {"this_property": ["Our DFT code, r²SCAN single point (4 atoms, 196 k-points): 4 s on 4 vCPUs (AMD EPYC).", "Our DFT code, HSE06 single point with band energies (4 atoms, 108 k-points, bands at 2 k-points): 7 s on 16 vCPUs (AMD EPYC).", "Our DFT code, r²SCAN single point with band energies (4 atoms, 320 k-points, bands at 4 k-points): 6 s on 4 vCPUs (AMD EPYC).", "Our DFT code, r²SCAN DFPT Γ-point phonons, permittivity and Born charges with their ground state (4 atoms, 196 k-points, further k-points of its own for the field's response): 16 s on 4 vCPUs (AMD EPYC).", "pydefect, finite-size charge corrections, 16 runs: 2 to 4 s each on 4 vCPUs, summing to 50 s.", "Its runs, timed or not, include those on the perfect crystal, and any on an element, but not those behind its hull of competing phases."]}}